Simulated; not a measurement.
{"material": "an amorphous solid of 20.0% Ge, 8.0% Se, 72.0% Te by atoms", "nominal_atomic_percent": {"Ge": 20.0, "Se": 8.0, "Te": 72.0}, "how_its_cells_were_made": "A learned potential (a NEP) cooled 6 melts of about 100 atoms (starting temperature 1200 K) at 0.7 K/ps, under 0.3 GPa, and another, PET-MAD, annealed them. VASP, in r²SCAN+rVV10 without spin, then relaxed each glass's atoms and volume at 0 K. The melts were cooled under a load, which was chosen to bring six trial glasses near their measured densities. So fast a quench leaves more disorder than a real glass has, and the composition may really crystallise or unmix.", "cell": "Number 1 of 6. One cell's values scatter about the glass's.", "atoms_in_the_cell": {"Ge": 20, "Se": 8, "Te": 72}, "structure": {"method": "A learned potential's quench, last relaxed in r²SCAN+rVV10 by our DFT code.", "cubic_cell_side_angstrom": 15.019, "positions_angstrom": {"Ge": [[1.33, 14.25, 6.24], [10.88, 9.21, 4.03], [8.71, 10.3, 6.73], [1.66, 9.81, 0.49], [8.7, 5.05, 10.23], [2.08, 2.69, 8.09], [7.8, 10.73, 1.89], [12.75, 9.23, 0.85], [3.4, 4.73, 0.97], [4.37, 14.44, 5.11], [11.78, 12.73, 2.79], [3.08, 1.28, 0.13], [0.63, 6.76, 2.44], [8.01, 13.49, 13.5], [12.07, 5.87, 12.68], [6.71, 1.05, 0.75], [9.96, 7.18, 0.28], [0.77, 11.23, 7.98], [9.94, 14.09, 6.03], [5.6, 13.97, 1.41]], "Se": [[11.47, 8.14, 13.69], [6.47, 12.27, 14.9], [2.88, 2.68, 2.05], [2.2, 14.65, 4.07], [3.3, 14.04, 0.86], [0.06, 7.95, 0.36], [14.78, 12.5, 6.18], [2.98, 6.44, 2.64]], "Te": [[8.17, 9.08, 4.43], [5.87, 5.36, 4.94], [5.25, 1.91, 13.77], [12.44, 12.42, 9.74], [7.7, 8.52, 0.2], [9.25, 5.79, 5.75], [1.41, 12.96, 9.84], [11.35, 3.25, 0.69], [1.93, 10.86, 2.85], [5.2, 3.72, 10.49], [13.93, 1.28, 1.9], [13.58, 4.45, 14.57], [12.06, 0.44, 13.11], [11.35, 7.02, 2.46], [3.09, 10.44, 7.05], [2.48, 5.01, 13.6], [9.48, 4.82, 14.26], [14.19, 9.18, 8.19], [11.3, 2.92, 8.08], [1.13, 3.49, 10.43], [4.05, 11.53, 11.07], [14.81, 4.87, 5.48], [6.91, 14.27, 11.29], [7.99, 6.98, 11.87], [0.11, 1.09, 7.54], [4.77, 10.12, 2.21], [14.71, 8.04, 4.52], [2.55, 7.64, 7.29], [6.6, 11.24, 7.8], [9.82, 11.83, 12.64], [6.72, 6.76, 2.49], [0.93, 1.18, 13.78], [13.3, 11.12, 13.81], [2.45, 4.3, 6.01], [11.42, 7.62, 6.26], [14.56, 6.88, 11.76], [7.24, 3.0, 2.39], [11.79, 0.1, 7.49], [14.57, 5.76, 9.28], [14.02, 10.46, 3.24], [7.6, 14.53, 7.12], [4.04, 9.02, 14.8], [9.48, 13.29, 10.25], [4.33, 1.48, 8.87], [7.62, 1.93, 5.7], [13.82, 14.2, 11.37], [10.35, 11.34, 0.95], [9.04, 0.39, 14.91], [11.49, 2.63, 11.39], [13.31, 9.87, 10.79], [2.33, 9.3, 11.37], [6.69, 5.0, 8.55], [11.11, 5.64, 9.4], [6.34, 10.3, 12.11], [5.17, 7.78, 6.04], [13.01, 0.78, 4.55], [6.17, 13.02, 3.78], [14.32, 4.55, 2.64], [7.04, 8.96, 9.77], [10.89, 3.66, 5.32], [4.98, 6.15, 12.68], [10.87, 11.67, 6.27], [8.68, 2.67, 11.34], [9.69, 8.6, 8.48], [0.99, 11.52, 13.67], [10.44, 0.1, 3.55], [2.51, 0.97, 11.37], [13.27, 13.8, 0.8], [3.59, 7.25, 10.05], [3.53, 13.53, 7.52], [6.09, 4.81, 0.48], [4.9, 1.98, 5.19]]}}, "density": {"method": "The volume that VASP's r²SCAN+rVV10 gave after the learned potential's quench.", "known_error": "It was about 4% under the measured density in 32 chalcogenide glasses and films.", "g_per_cm3": 5.52}, "thermal_conductivity": {"method": "Calculated by the harmonic theory of Allen and Feldman, in r²SCAN+rVV10 without spin, by our plane-wave PAW DFT code. That relaxed the cell's atoms again at its volume, to 0.003 eV/Å, and found its force constants by perturbation theory, at 300 eV and Γ. They were interpolated to 4×4×4 wavevectors. The long-ranged forces of the Born charges are left out in this cell, where the filled and empty levels at that k-point, which may be a defect's, lie within 0.5 eV, and the levels there are smeared by 0.05 eV. A mode's diffusivity sums its couplings to the others by the heat flux, and we gave that sum's delta function a Gaussian's standard deviation of 0.27 meV, which is four spacings of the lower half of the modes. The modes have Bose–Einstein statistics, and the structure is frozen at every temperature. Anharmonicity, the long free paths of sound waves, any electrons' heat and a film's interfaces are left out.", "known_error": "It usually reads low, and it failed its check on changes. For about 35 chalcogenide glasses and films at room temperature, it gave a median of about 0.75 of the measured value, and 0.6 to 1.15 for eight in ten. Most bulk selenides read about 0.7, as did Ge₂Sb₂Te₅, the best-measured film, while one laboratory's films and two Te-rich glasses mostly read high. It followed the changes among bulk Ge–Ga–Se glasses, but among like tellurides it did worse than assuming none. Other temperatures are unchecked, and many such glasses soften or crystallise below 600 K.", "cautions": ["Some of these results are doubtful; see the notes after them."], "at_300_k_w_per_m_k": 0.144, "along_x_y_and_z_at_300_k_w_per_m_k": [0.138, 0.156, 0.137], "by_temperature_w_per_m_k": {"100 K": 0.136, "150 K": 0.141, "200 K": 0.142, "250 K": 0.143, "300 K": 0.144, "400 K": 0.144, "500 K": 0.144, "600 K": 0.144}, "notes_on_the_results": {"cautions": ["In this cell, some interpolated modes away from Γ are imaginary, and are left out."]}}, "run_times": ["r²SCAN+rVV10 relaxation, perturbation theory and Allen–Feldman sums in our DFT code (100 atoms): 3,256 s on 16 vCPUs (AMD EPYC)."]}